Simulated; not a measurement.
{"formula": "C16H14O2S", "space_group": "P-1", "property": "refractive index and optical absorption", "method": {"name": "r²SCAN+rVV10 by independent particles, moved to HSE06's gap, without excitons, local fields, phonons or spin–orbit coupling", "program": "dft", "known_error": "In our tests on three crystals of molecules or rare-gas atoms the refractive index was 6 to 9% too high, partly because their relaxed cells are denser than the measured ones."}, "notes": ["Local fields, which are strong in a molecule or a molecular ion, would lower the index most along its bonds, and can halve the birefringence, though they hardly changed a carbonate's.", "The onsets rest on HSE06's gap, which is too narrow in such crystals, and leave out excitons, which lower a real edge and so take back much of that error, or reverse it. In our two tests, that gap lay 0.3 and 0.4 eV above the measured edge of absorption.", "Coordinates of k are in the reciprocal axes of the conventional cell."], "caution": "The crystal's structure or ground state is in some doubt; see the notes after the results.", "structure": {"cell": {"a": 6.49, "b": 6.813, "c": 14.861, "alpha": 91.34, "beta": 93.26, "gamma": 105.57}, "sites": [["C", "2i", 0.0009, 0.2613, 0.0376], ["C", "2i", 0.0091, 0.2247, 0.5843], ["C", "2i", 0.0401, 0.2361, 0.6774], ["C", "2i", 0.056, 0.7514, 0.8017], ["C", "2i", 0.0794, 0.2808, 0.1281], ["C", "2i", 0.1098, 0.2679, 0.8783], ["C", "2i", 0.1519, 0.2947, 0.9687], ["C", "2i", 0.1866, 0.2665, 0.5317], ["C", "2i", 0.2228, 0.7891, 0.9807], ["C", "2i", 0.2463, 0.2908, 0.7209], ["C", "2i", 0.2779, 0.8057, 0.8211], ["C", "2i", 0.286, 0.3077, 0.8195], ["C", "2i", 0.3075, 0.8106, 0.6351], ["C", "2i", 0.3588, 0.823, 0.9115], ["C", "2i", 0.3921, 0.3194, 0.5724], ["C", "2i", 0.4249, 0.3342, 0.6664], ["H", "2i", -0.0129, 0.7326, 0.7329], ["H", "2i", 0.0531, 0.7833, 0.1509], ["H", "2i", 0.0995, 0.7957, 0.2834], ["H", "2i", 0.1521, 0.816, 0.4472], ["H", "2i", 0.1641, 0.2587, 0.4586], ["H", "2i", 0.2044, 0.9132, 0.6306], ["H", "2i", 0.2512, 0.3236, 0.1436], ["H", "2i", 0.2136, 0.6518, 0.6258], ["H", "2i", 0.2909, 0.7963, 0.0494], ["H", "2i", 0.3199, 0.3476, 0.9924], ["H", "2i", 0.3915, 0.611, 0.2303], ["H", "2i", 0.4223, 0.8469, 0.5832], ["H", "2i", 0.5323, 0.3546, 0.5333], ["H", "2i", 0.5305, 0.8622, 0.9268], ["O", "2i", 0.3743, 0.6093, 0.2978], ["O", "2i", 0.4767, 0.3583, 0.8524], ["S", "2i", 0.4676, 0.853, 0.7401]], "relaxed_in": "r²SCAN+rVV10", "starting_structure": "a measured one from the Crystallography Open Database"}, "values": {"refractive_index_at_long_wavelengths": 2.01, "electronic_permittivity": 4.04, "refractive_index_at_589_nm": 2.33, "refractive_index_at_589_nm_by_polarisation": {"along b": 1.6, "at 35° from a": 2.0, "at 28° from c": 3.11}, "birefringence_at_long_wavelengths": 0.893, "birefringence_at_589_nm": 1.516, "abbe_number": null, "onset_of_direct_absorption_at_1_per_μm_eV": 2.66, "onset_above_band_gap_eV": 0.29, "onset_of_direct_absorption_at_10_per_μm_eV": 2.69, "direct_absorption_at_589_nm_per_μm": 0, "efficiency_of_an_ideal_solar_cell_0.5_μm_thick_by_direct_absorption_percent": 11.0}, "ground_state": {"method": "r²SCAN+rVV10", "program": "dft", "energy_above_hull_meV_per_atom": 176, "magnetic_order": "none"}, "notes_on_the_results": {"notes": ["Every transition is moved up by 0.60 eV, which makes the least direct gap 2.37 eV, as in HSE06. That is also its band gap.", "The transition across r²SCAN+rVV10's least direct gap, at the zone-boundary point k = (0, 0, 0.5), is forbidden or nearly so: its Kane energy 2|p|²/m is under 0.01 eV. The first transition at that point whose mean Kane energy is 1 eV or more lies 0.34 eV higher.", "Some polarisation reaches 1 per μm at 2.43 eV, and at 2.98 eV all of them do, a spread of 0.54 eV. The first polarisation lies at 29° from b and the last at 8° from a, 58° apart. In between, the strongest absorption falls back to 1.7 per μm, at 2.64 eV.", "Up to 9 eV, the mean ε₂, smoothed by 0.1 eV, has peaks of 13 at 2.8 eV, 1.3 at 3.8 eV, 2.5 at 4.4 eV and 3.1 at 5.6 eV.", "The mean index rises by 0.7667 from 656 to 486 nm, for an Abbe number of 1.7, which doesn't count, since the crystal absorbs at or near those wavelengths.", "Sunlight (AM1.5G) offers 7.9 mA/cm² above the band gap of 2.37 eV, of which a film 500 nm thick on a mirror, with no reflection at its front, absorbs 5.8. With only the radiative loss of a perfect absorber with that gap, a film's efficiency would be 11.0%.", "The remaining notes are on the crystal's structure and ground state.", "Its volume ends 6% smaller than in the measured structure from which it began. The calculation leaves out thermal and zero-point expansion.", "In our tests on crystals of molecules, so narrow a gap in r²SCAN+rVV10 was typically 25 to 40% narrower than HSE06's, which may itself be too narrow."]}, "run_times": {"this_property": ["HSE06 single point with band energies (66 atoms, 18 k-points, bands at 8 k-points): 54 s on 32 vCPUs (Intel Xeon).", "r²SCAN+rVV10 single point with independent-particle optics (66 atoms, 30 k-points, 252 bands, k·p interpolation between the k-points): 69 s on 16 vCPUs (Intel Xeon).", "r²SCAN+rVV10 single point with independent-particle optics (66 atoms, 30 k-points, 1 k-point for the optics, 85 empty bands): 40 s on 16 vCPUs (Intel Xeon).", "Together these used 58 vCPU-minutes."]}}